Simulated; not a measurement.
{"formula": "ScHf2Zn", "space_group": "I4/mmm", "property": "relaxed structure and formation energy", "method": {"name": "r²SCAN", "program": "dft", "known_error": "On alloys and other crystals with few anions or none in our tests, it missed measured formation enthalpies by 0.05 eV per atom and volumes by 1.5% on average. Its competing phases and elements may have used any of our builds. Put on one zero, their energies agreed within 0.13 meV per atom in nine of ten, but about one magnetic run in fifty ended in another state."}, "notes": ["A learned potential took the relaxation's first steps, and DFT finished it. No distortion of lower symmetry was looked for, except any that an order of spins or orbitals brings, so the crystal may be unstable against one.", "The values with spin–orbit coupling rest on a further run, with no atom moved and the spins started along c. All the others leave it out.", "The hull is built from a list of measured and predicted phases of these elements, in the same method. Most of those were relaxed by a learned potential and then loosely by DFT, which in a few left the potential's cell as it was.", "In our tests the cohesive energies of 22 transition metals missed by 0.4 eV per atom on average, and a compound carries its elements' errors in proportion.", "The states at the Fermi level are averaged over about 0.1 eV.", "A label such as Hf1 counts that element's sites, in the structure's order.", "The formation energy is relative to hcp Sc (ferromagnetic in r²SCAN, unlike the real metal; the moments lower that metal by about 40 meV per Sc atom), hcp Hf and hcp Zn.", "Our list of phases has no other structure of this formula, so none was compared."], "caution": "Some of these results are doubtful; see the notes after them.", "values": {"formation_energy_eV_per_atom": -0.135, "energy_above_hull_meV_per_atom": 68, "cohesive_energy_eV_per_atom": 4.69, "band_gap_eV": 0.0, "states_at_fermi_level_per_eV_per_atom": 0.81, "unenhanced_sommerfeld_coefficient_mJ_per_K2_per_mol_of_atoms": 1.91, "density_g_per_cm3": 9.49, "volume_Å3_per_atom": 20.45, "magnetic_order": "ferromagnetic", "kind_of_order_is_decided_in_this_method": false, "net_moment_μB_per_formula_unit": 0.12, "formation_energy_with_spin_orbit_eV_per_atom": -0.137, "band_gap_with_spin_orbit_eV": 0.0, "dimensions_of_bonding": 3, "is_polar": false, "nearest_neighbours_Å": {"Sc–Zn": 2.87, "Hf–Zn": 2.91, "Hf–Hf": 3.12}, "neighbours": {"Sc": "4 Zn at 2.87 Å and 9 Hf (4 at 3.17, 4 at 3.20 and 1 at 3.60 Å)", "Hf1": "8 Hf (4 at 3.12 and 4 at 3.20 Å) and 4 Sc at 3.17 Å [cuboctahedron]", "Hf2": "4 Zn at 2.91 Å, 4 Hf at 3.12 Å and 5 Sc (4 at 3.20 and 1 at 3.60 Å)", "Zn": "4 Sc at 2.87 Å, 4 Hf at 2.91 Å and 4 Zn at 3.20 Å [distorted cuboctahedron]"}, "lowest_mixture_of_other_formulas": [{"formula": "ScZn", "space_group": "Pm-3m", "share_of_atoms": 0.5, "formation_energy_eV_per_atom": -0.407, "structure_is_from": "the Materials Project"}, {"formula": "Hf", "share_of_atoms": 0.5}], "energy_above_that_mixture_meV_per_atom": 68}, "structure": {"cell": {"a": 4.531, "c": 15.937}, "sites": [["Sc", "4e", 0, 0, 0.139], ["Hf", "4c", 0, 0.5, 0], ["Hf", "4e", 0, 0, 0.3651], ["Zn", "4d", 0, 0.5, 0.25]], "relaxed_in": "r²SCAN", "before_relaxation": {"source": "a calculated one from the Alexandria database", "space_group": "I4/mmm", "cell": {"a": 4.527, "c": 16.092}, "sites": [["Sc", "4e", 0, 0, 0.1371], ["Hf", "4c", 0, 0.5, 0], ["Hf", "4e", 0, 0, 0.3665], ["Zn", "4d", 0, 0.5, 0.25]]}}, "notes_on_the_results": {"notes": ["The magnetic order is undecided, since the lowest states are too close to rank with confidence. DFT often gives a metal weak moments that the real one lacks, so this one's may not be real.", "Its states at the Fermi level have no value with spin–orbit coupling, since the ground state and the further runs with it and without it don't all have the same net moment, which may or may not be the coupling's doing."]}, "run_times": {"relaxation_and_ground_state": ["The learned potential PET-MAD, first guess at the structure, which DFT may not use (8 atoms): 18 s on 4 vCPUs (AMD EPYC).", "r²SCAN single point, 12 runs: from 8 s (8 atoms, 75 k-points, spin-polarised) to 1.9 min (8 atoms, 243 k-points, spin-polarised, light settings) on 4 vCPUs (Intel Xeon), summing to 6.5 min.", "r²SCAN relaxation (8 atoms, 243 k-points, spin-polarised, 5 steps): 17 s on 16 vCPUs (Intel Xeon).", "r²SCAN single point with band energies (8 atoms, 512 k-points, bands at 128 k-points, spin-polarised): 36 s on 16 vCPUs (Intel Xeon).", "r²SCAN single point with density of states (8 atoms, 147 k-points, 1,176-point k-mesh for the density of states, spin-polarised): 10 s on 16 vCPUs (AMD EPYC).", "r²SCAN+SOC single point with density of states (8 atoms, 147 k-points, 1,176-point k-mesh for the density of states): 30 s on 16 vCPUs (AMD EPYC).", "Together these used 52 vCPU-minutes."]}}